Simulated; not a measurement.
{"formula": "Ca5PtGe2", "space_group": "I4/mcm", "property": "optical response and colour of a metal", "method": {"name": "r²SCAN", "program": "dft", "known_error": "In our tests on 21 metals, its reflectance near 633 nm missed the measured one by 4 percentage points in the median, but by 19 to 28 in copper, TiN and AuAl₂, and in an earlier test by 38 in VN."}, "notes": ["The spectrum is that of independent particles, without local fields or spin–orbit coupling. The free electrons' damping isn't calculated, but taken as 0.1 eV. The transitions between bands are smeared by 0.1 eV, and their lifetimes, which would smooth peaks and dips, are left out.", "A reflectance is a flat surface's at normal incidence, and the colour is that of its mirror reflection in daylight. They and ε are means over polarisations. The film is free-standing and has that mean ε, and the sunlight is AM1.5G. The sphere is far smaller than the wavelength, and a value for a range is a mean over photon energy. The dip is the lowest clear local minimum from 390 to 750 nm, and its place is only rough.", "The lowest plasmon is taken as the first energy at which ε₁ rises through zero with an ε₂ under 2, or under 5 if that zero is sharp. The strongest peak of energy loss can lie far higher. Over 8 eV ε₁ often grazes zero, so the plasmon can be many eV wide, and another zero could have counted. Its energy hasn't been tested against measurement."], "values": {"unscreened_plasma_energy_of_free_electrons_eV": 1.69, "polarisation_of_plasmon_and_onset": "none, as they are those of the mean ε", "lowest_plasmon_eV": 11.95, "interband_onset_eV": null, "reflectance_percent": {"450 nm": 48, "550 nm": 44, "633 nm": 33, "650 nm": 38}, "permittivity_at_633_nm": {"ε1": 2.8, "ε2": 8.0}, "dip_in_reflectance": {"wavelength_nm": 620, "reflectance_percent": 31}, "interband_ε2": {"0.5 eV": 37, "0.75 eV": 30, "1 eV": 20, "1.25 eV": 14, "1.5 eV": 13, "2 eV": 7.7, "3 eV": 9.5, "5 eV": 6.0}, "colour_CIELAB": {"L*": 71, "a*": -11, "b*": -7, "C*": 13}, "sunlight_absorbed_by_an_opaque_piece_percent": 54, "daylight_through_a_10_nm_film_percent": 34, "width_of_hyperbolic_range_eV": 0.0, "absorption_of_a_small_sphere_in_water_um2_per_um3": {"400 to 700 nm": 19, "700 to 1350 nm": 8.1}, "mean_interband_ε2_from_800_to_2500_nm": 22}, "structure": {"cell": {"a": 7.595, "c": 14.722}, "sites": [["Ca", "4c", 0, 0, 0], ["Ca", "16l", 0.1767, 0.6767, 0.1448], ["Pt", "4a", 0, 0, 0.25], ["Ge", "8h", 0.382, 0.882, 0]], "relaxed_in": "r²SCAN", "starting_structure": "a calculated one from the Alexandria database"}, "ground_state": {"method": "r²SCAN", "program": "dft", "energy_above_hull_meV_per_atom": 83, "magnetic_order": "none"}, "notes_on_the_results": {"notes": ["The mean ε₁ first rises through zero at 0.22 eV, but with an ε₂ of 77 that is too damped to count as a plasmon. The lowest zero that is sharp, or has little loss, is the plasmon at 11.95 eV.", "Up to 8 eV, the mean ε₂ of the transitions between bands has local peaks of 19 at 2.4 eV and 6.1 at 4.8 eV. It is already over 1 at 0.3 eV, the lowest energy that is looked at, so no onset is given. A clear window, in which it stays under 1 just above the plasmon, is looked for only where the plasmon lies under 5 eV.", "At 633 nm, depending on the polarisation, it reflects 32% across c and 35% along c, a contrast of 3 points.", "Between 0.5 and 5 eV, a small sphere of it in water absorbs with its most prominent peak at 3.69 eV, where its cross-section for each volume is 59 μm² per μm³ and ε is −0.82 + 3.8i. The sphere's plasmon needs ε₁ near −3.5 and a small ε₂.", "From 0.92 eV to 1.57 eV, ε₁ is negative for one polarisation and positive for another, and that is the widest of several such stretches. But to count as hyperbolic it has to be larger in size than ε₂ in both, and no such range is 0.05 eV wide. Within that stretch it comes nearest at 1.24 eV, where ε is 3.2 + 13i across c and −2.3 + 18i along c."]}, "run_times": {"this_property": ["r²SCAN single point with independent-particle optics (16 atoms, 147 k-points, 274 bands, k·p interpolation between the k-points): 2.5 min on 4 vCPUs (AMD EPYC)."]}}